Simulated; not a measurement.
{"formula": "Y5Zn2Bi", "space_group": "I4/mcm", "property": "electric field gradients and quadrupole couplings", "method": {"name": "r²SCAN", "program": "dft", "known_error": "In our tests on 74 crystals, none a known magnet or with a U, 83 quadrupole couplings lay typically 10% from the measured ones, but small ones can be far off, and in four salts with nearly degenerate d orbitals Fe's Mössbauer splittings were mostly 1.6 to 3 times too large."}, "notes": ["The gradients are for atoms at rest. Vzz is the tensor's principal value of largest size. A coupling is the size of eQVzz/h, for the isotope's tabulated quadrupole moment Q (Stone, IAEA, INDC(NDS)-0833, 2021, and for Bi arXiv:2503.19488). A site's number counts its element's sites in the structure's order. The gradients are calculated with harder PAW data than usual, which can change the gradients at elements other than Bi by about a tenth.", "Spin–orbit coupling is left out, which can move the gradients at and beside Bi. In our tests it moved some heavy elements' by next to nothing, and Bi's in Bi₂Se₃ by over half.", "The gradients are those of the magnetic state, whose order, uneven filling of the orbitals or slight distortion can give a site a gradient or an asymmetry that the structure's symmetry forbids. Where it makes a site's atoms differ, the largest is given. An NQR line leaves out the hyperfine field of that order, which would split it."], "caution": "Some of these results are doubtful; see the notes after them.", "values": {"sites": {"Y1": {"Vzz_1e21_V_per_m2": 9.52, "asymmetry": 0.0}, "Y2": {"Vzz_1e21_V_per_m2": -2.03, "asymmetry": 0.53}, "Zn": {"Vzz_1e21_V_per_m2": -4.8, "asymmetry": 0.33, "isotope": "67Zn", "quadrupole_coupling_size_MHz": 14.2, "highest_NQR_line_MHz": 4.17}, "Bi": {"Vzz_1e21_V_per_m2": -16.9, "asymmetry": 0.0, "Vzz_axis": "along c (towards a neighbouring Y)", "isotope": "209Bi", "quadrupole_coupling_size_MHz": 172, "highest_NQR_line_MHz": 28.7}}}, "structure": {"cell": {"a": 8.147, "c": 12.942}, "sites": [["Y", "4c", 0, 0, 0], ["Y", "16l", 0.1537, 0.6537, 0.1415], ["Zn", "8h", 0.3612, 0.8612, 0], ["Bi", "4a", 0, 0, 0.25]], "relaxed_in": "r²SCAN", "starting_structure": "a calculated one from the Alexandria database"}, "ground_state": {"method": "r²SCAN", "program": "dft", "energy_above_hull_meV_per_atom": 0, "magnetic_order": "ferromagnetic", "kind_of_order_is_decided_in_this_method": false}, "notes_on_the_results": {"notes": ["By Löwdin's projections, Bi's p orbital along the axis of Vzz holds 1.33 electrons, and the two across it 1.30 each on average. These counts move charge from anions to cations, so they compare only between sites with like neighbours, and to about 0.03 electron. In our tests an imbalance of under 0.2 electron followed the gradient poorly.", "At Y1, Y2 and Zn, a coarser mesh of k-points may change the gradient by up to a quarter, or by 0.04 × 10²¹ V/m² where it is small.", "The remaining notes are on the crystal's structure and ground state.", "DFT often gives a metal weak moments that the real one lacks, so this one's may not be real."]}, "run_times": {"this_property": ["r²SCAN single point with electric field gradients, 2 runs (16 atoms, spin-polarised, 800 eV cutoff): 79 s (200 k-points) and 2.8 min (432 k-points) on 16 vCPUs (AMD EPYC).", "r²SCAN single point (16 atoms, 200 k-points, spin-polarised): 41 s on 16 vCPUs (AMD EPYC).", "Together these used 76 vCPU-minutes."]}}